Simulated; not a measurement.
{"material": "amorphous Zr₆₁Si₂₉Y₁₀ oxide", "nominal_atomic_percent": {"O": 66.1, "Si": 9.83, "Y": 3.39, "Zr": 20.68}, "how_its_cells_were_made": "The learned potential PET-MAD-S 1.6 cooled 6 melts of about 101 atoms (starting temperature 3800 to 4300 K) at 84 to 95 K/ps, with its pressure corrected to DFT's, to 45% of their starting temperature, and then to 300 K in a few ps. VASP, in r²SCAN+rVV10 without spin, then relaxed each glass's atoms and volume at 0 K. Springs kept the hot anions from pairing. So fast a quench leaves more disorder than a real glass has, and the composition may really crystallise or unmix.", "cell": "Number 2 of 6. One cell's values scatter about the glass's.", "atoms_in_the_cell": {"O": 68, "Si": 10, "Y": 4, "Zr": 21}, "structure": {"method": "A learned potential's quench, last relaxed in r²SCAN+rVV10 by our DFT code.", "cubic_cell_side_angstrom": 11.087, "positions_angstrom": {"O": [[8.42, 8.29, 10.14], [8.35, 4.39, 1.84], [0.89, 0.03, 3.27], [9.42, 2.31, 3.9], [7.78, 8.39, 4.16], [4.45, 6.8, 5.76], [10.39, 5.9, 2.57], [8.6, 4.14, 6.58], [10.84, 8.36, 3.37], [6.04, 8.73, 6.9], [7.76, 7.07, 1.18], [10.7, 1.15, 6.98], [7.2, 10.66, 10.58], [9.67, 5.6, 8.65], [3.89, 5.4, 8.72], [0.07, 3.76, 7.56], [5.84, 6.21, 3.52], [4.44, 2.02, 9.65], [4.16, 5.5, 1.14], [10.78, 3.61, 0.99], [1.29, 1.82, 5.19], [3.92, 2.04, 5.97], [9.4, 8.37, 7.14], [3.44, 0.13, 4.12], [1.88, 2.11, 8.28], [4.27, 1.52, 1.3], [10.56, 1.9, 9.45], [7.29, 2.08, 10.54], [5.94, 3.91, 6.93], [5.77, 8.45, 9.67], [6.83, 3.42, 4.68], [9.6, 0.59, 1.03], [1.78, 7.52, 5.48], [3.63, 10.52, 6.65], [9.96, 6.8, 5.26], [8.19, 10.34, 6.25], [8.44, 9.47, 1.69], [2.27, 2.87, 0.06], [5.17, 7.83, 1.27], [2.33, 2.6, 2.8], [11.08, 8.51, 0.41], [7.52, 6.9, 8.22], [5.8, 0.26, 5.4], [9.17, 10.53, 8.89], [3.02, 9.59, 1.91], [6.27, 5.78, 10.57], [0.81, 4.68, 9.91], [4.68, 8.84, 3.72], [1.01, 4.64, 4.64], [5.94, 3.67, 1.9], [5.55, 10.24, 1.42], [0.13, 10.03, 5.56], [4.09, 10.64, 9.96], [6.99, 6.19, 5.7], [3.47, 7.95, 8.43], [9.36, 10.71, 3.7], [1.54, 10.42, 9.08], [7.55, 1.76, 6.7], [1.77, 5.0, 1.28], [7.43, 0.9, 2.36], [1.02, 6.2, 7.81], [4.08, 4.12, 3.73], [2.23, 7.04, 2.75], [6.36, 10.92, 8.02], [3.3, 4.6, 6.27], [9.81, 5.95, 0.21], [2.77, 7.21, 0.02], [1.71, 0.28, 0.46]], "Si": [[6.97, 0.26, 6.54], [7.3, 3.28, 6.27], [2.71, 6.33, 1.4], [4.17, 0.5, 5.52], [1.1, 3.95, 0.22], [0.12, 5.08, 8.51], [8.73, 10.99, 2.23], [9.85, 4.87, 1.43], [4.58, 9.14, 2.14], [0.23, 2.22, 8.03]], "Y": [[4.06, 3.3, 7.94], [1.96, 9.31, 4.15], [1.85, 9.26, 10.92], [10.94, 10.14, 7.75]], "Zr": [[9.47, 8.92, 4.99], [3.89, 3.46, 1.77], [8.91, 0.92, 10.27], [4.6, 9.64, 8.2], [2.84, 6.54, 7.01], [4.52, 6.75, 9.99], [6.28, 5.71, 1.7], [0.55, 6.43, 4.18], [8.2, 6.33, 10.03], [2.44, 3.3, 4.81], [2.45, 0.67, 2.28], [7.75, 2.76, 2.99], [7.78, 9.06, 8.22], [2.56, 1.05, 9.9], [8.7, 6.13, 6.72], [5.23, 5.03, 5.17], [9.82, 7.83, 1.61], [10.73, 0.93, 4.77], [5.69, 0.93, 10.95], [6.85, 8.9, 0.41], [6.05, 7.97, 5.0]]}}, "density": {"method": "The volume that VASP's r²SCAN+rVV10 gave after the learned potential's quench.", "known_error": "It was 4% from the measured density (root mean square) in 45 oxide glasses and dense films.", "g_per_cm3": 4.44}, "thermal_conductivity": {"method": "Calculated by the harmonic theory of Allen and Feldman, in r²SCAN+rVV10 without spin, by our plane-wave PAW DFT code. That relaxed the cell's atoms again at its volume, to 0.003 eV/Å, and found its force constants by perturbation theory, at 500 eV and Γ. They were interpolated to 4×4×4 wavevectors, with the long-ranged forces of the Born charges. A mode's diffusivity sums its couplings to the others by the heat flux, and we gave that sum's delta function a Gaussian's standard deviation of 1.2 meV, which is four spacings of the lower half of the modes. The modes have Bose–Einstein statistics, and the structure is frozen at every temperature. Anharmonicity, the long free paths of sound waves, any electrons' heat and a film's interfaces are left out.", "known_error": "It usually reads low, and it failed its check on films. For about 55 bulk oxide glasses at room temperature, it gave a median 0.8 of the measured value, and 0.65 to 1.1 for eight in ten. About a quarter of those were measured as diffusivities, which we multiplied by our own heat capacities. For 19 oxide and nitride films the median was 0.8 too, but that range was 0.5 to 1.6, and it predicted the changes between one laboratory's films no better than assuming none. In–Zn and In–Ga–Zn oxides read 0.45 to 0.75, and no oxide of Hf or Zr could be checked. Other temperatures are nearly unchecked, and the cold values can be much lower still, as Si₃N₄'s was at 100 K.", "at_300_k_w_per_m_k": 0.811, "along_x_y_and_z_at_300_k_w_per_m_k": [0.805, 0.848, 0.781], "by_temperature_w_per_m_k": {"100 K": 0.397, "150 K": 0.558, "200 K": 0.673, "250 K": 0.753, "300 K": 0.811, "400 K": 0.885, "500 K": 0.927, "600 K": 0.953}}, "dielectric_response": {"method": "Perturbation theory in r²SCAN+rVV10 by our DFT code, on a shifted 2×2×2 mesh, with the ions' part from the harmonic modes at Γ. One soft mode can dominate that part in a cell.", "known_error": "These weren't themselves checked against measurements. In 356 oxide cells both constants were a median 2% above those of a method in VASP, whose static constant erred by about 25% against measured oxides. That one was 1.6 to 1.8 times too high for five of nine films with much La or Zr, and only 0.4 to 0.6 of the four highest measured constants, those of Nb₂O₅, SrTa₂O₆, LaLuO₃ and a bismuth borate.", "electronic_dielectric_constant": 3.74, "static_dielectric_constant": 13.7, "mean_born_charges_e": {"O": -2.26, "Si": 3.49, "Y": 3.9, "Zr": 4.9}}, "run_times": ["r²SCAN+rVV10 relaxation, perturbation theory with a field and Allen–Feldman sums in our DFT code (103 atoms): 634 s on 16 vCPUs (AMD EPYC)."]}